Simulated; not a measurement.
{"formula": "Sr3IrO6", "space_group": "P2_1/c", "property": "surface energy and band edges", "of": {"face": "(0 0 1)", "terminations": ["O, with 2 Sr at 0.26 Å beneath it as cut", "O, with O at 0.13 Å and SrIr at 0.51 Å beneath it as cut"]}, "method": {"name": "r²SCAN on a slab, with HSE06 for the band edges that are marked so", "program": "dft"}, "notes": ["The cut breaks 19.9 Sr–O (2.42 to 3.02 Å) and 2.8 Ir–O (1.93 Å) bonds per nm², for the two new faces together.", "The slab's two sides differ, so its energy and stress are their means, and any pair of numbers is in the order of the terminations.", "The slab is bare and stoichiometric. A learned potential (PET-OMat) chose its cut and starting positions, from which r²SCAN relaxed it, with its middle held.", "The values leave out spin–orbit coupling.", "The remaining notes are on the crystal's structure and ground state.", "With spin–orbit coupling a gap in r²SCAN is usually too narrow, so it needn't be nearer the real one than the gap without.", "The magnetic orders were compared without spin–orbit coupling, which is strong on Ir, and can change which is lowest.", "r²SCAN can choose the wrong magnetic order, or give one to a crystal that really has none."], "caution": "Some of these results are doubtful; see the notes after them.", "values": {"mean_surface_energy_J_per_m2": null, "ionisation_energy_eV": null, "electron_affinity_eV": null}, "structure": {"cell": {"a": 5.817, "b": 6.055, "c": 10.133, "beta": 124.63}, "sites": [["Sr", "2a", 0, 0, 0], ["Sr", "4e", 0.263, 0.0536, 0.7477], ["Ir", "2d", 0.5, 0, 0.5], ["O", "4e", 0.1819, 0.0416, 0.2812], ["O", "4e", 0.2764, 0.6765, 0.0455], ["O", "4e", 0.3919, 0.2355, 0.0608]], "relaxed_in": "r²SCAN", "starting_structure": "a calculated one from the Open Quantum Materials Database", "slab": {"atoms": 60, "thickness_A": 25.0, "surface_cell": {"a": 5.82, "b": 6.05, "gamma": 90.0}}}, "ground_state": {"method": "r²SCAN", "program": "dft", "energy_above_hull_meV_per_atom": 14, "magnetic_order": "antiferromagnetic"}, "notes_on_the_results": {"notes": ["The slab, or the cell that it's set against, may not have kept the crystal's state of spins and orbitals, since the slab has under a quarter of that cell's gap. So its figures are unreliable, and none is given as a value.", "The remaining notes are on the crystal's structure and ground state.", "The crystal lies 14 meV per atom above another structure of this formula, one built by analogy with a form of Sr₃WO₆, in space group P1.", "Without a U, the gap in r²SCAN of a compound with moments on an open d shell can be several times too narrow."], "on_the_method": {"known_error": "None applies, since it gives no value."}}, "run_times": {"this_property": ["The learned potential PET-OMat, first guess at the structure, which DFT may not use (20 atoms): 10 s on 4 vCPUs (AMD EPYC).", "The learned potential PET-OMat, screening and relaxations of candidate slabs, 3 runs (at most 96 atoms): from 2.1 min (1 face) to 10 min (14 faces) on 16 vCPUs (AMD EPYC), summing to 15 min.", "r²SCAN single point, 16 runs (spin-polarised): from 20 s (20 atoms, 120 k-points) to 2.5 min (60 atoms, 25 k-points, cell with vacuum) on 16 vCPUs (AMD EPYC), summing to 21 min.", "r²SCAN single point, 2 runs (20 atoms, spin-polarised): 3 s (120 k-points) and 3 s (5×5×5 k-mesh) on one H100 GPU.", "r²SCAN single point (40 atoms, 25 k-points, spin-polarised, cell with vacuum): 7.6 min on 4 vCPUs (Intel Xeon Platinum 8259CL).", "r²SCAN relaxation in a fixed cell, 9 runs (spin-polarised, cell with vacuum): from 94 s (40 atoms, 12 k-points, 6 steps) to 3.4 min (60 atoms, 12 k-points, 8 steps) on 16 vCPUs, summing to 20 min.", "r²SCAN relaxation in a fixed cell (40 atoms, 12 k-points, spin-polarised, cell with vacuum, 6 steps): 6 s on one H100 GPU.", "r²SCAN single point with band energies, 7 runs (spin-polarised): from 10 s (20 atoms, 24 k-points, bands at 1 k-point) to 4.4 min (60 atoms, 25 k-points, bands at 29 k-points, cell with vacuum) on 16 vCPUs (AMD EPYC), summing to 19 min.", "HSE06 single point with band energies (20 atoms, 24 k-points, bands at 5 k-points, spin-polarised): 46 s on 16 vCPUs (AMD EPYC).", "HSE06 single point, 5 runs (40 atoms, spin-polarised, cell with vacuum): from 23 min to 30 min (both of those: 6 k-points) on 16 vCPUs (AMD EPYC), summing to 2.1 h.", "Together these used 54 vCPU-hours and 12 s of an H100.", "These runs were for 5 cuts of its faces together."]}}